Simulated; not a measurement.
{"formula": "Sr6Se5S", "space_group": "C2/m", "property": "lattice thermal conductivity", "of": {"temperature_K": 300}, "method": {"name": "the phonons' Boltzmann equation with three-phonon, four-phonon and isotope scattering, and wave-like tunnelling between branches, on forces from r²SCAN+rVV10", "program": "The DFT code, phono3py 4.13 and FourPhonon 1.3, with our own scripts for the force constants", "known_error": "In our test of r²SCAN near 300 K on 44 crystals that are bonded in three dimensions, it lay typically 13% above single crystals' measured values and 50% above polycrystals', and one in ten was off by a factor of 2."}, "notes": ["Se and S are ordered here on sites with like surroundings, over which a real sample may mix them at random. The conductivity is the ordered model's. Scattering by disorder is left out, so the disordered alloy's may be several times lower, above all where it mixes unlike masses.", "The conductivity is a mean over directions, for the perfect lattice as it is at 0 K, whether or not that survives to this temperature.", "The force constants were fitted to the forces in 118 randomly displaced supercells, with Born charges found by perturbation theory with r²SCAN.", "The strongest bonds set the cubic forces' share, which says little of a loosely held atom.", "The carriers' medians are weighted by the heat that each mode carries, and that of the free path needn't be the product of the other two. These medians follow whichever modes still carry the heat, so more scattering can raise them.", "Branches are counted from the lowest at each wavevector.", "The phonons' mesh has 810 wavevectors, and a listed mode's share of the heat is that of all its equivalent wavevectors together. The modes nearest Γ also stand for the longer waves that the mesh misses, so their shares, and those of the lowest frequencies, depend on the mesh.", "Tunnelling between branches is in the conductivity, and is left out of the shares of the heat and of the medians.", "This cell is nearly made up of copies of a smaller one, whose branches it folds together, so tunnelling's share isn't settled. In our test, on structures that a learned potential relaxed and with its forces, practically pure MgO, Si and AlN in cells of 16 to 64 atoms got 11 to 25% less conductivity than in their own cells, and up to 22% of it counted as tunnelling, against under 1%.", "An element's sites are numbered in the order in which the structure lists them.", "Wavevectors q are in the reciprocal axes of the conventional cell. After ≡ comes the shortest equivalent one.", "The remaining notes are on the crystal's structure and ground state.", "The gap in r²SCAN+rVV10 is typically 20 to 30% too narrow, by our tests."], "values": {"conductivity_W_per_m_K": 9.1, "conductivity_by_axis_W_per_m_K": {"a": 9.5, "b": 8.6, "c": 9.5}, "principal_conductivities_W_per_m_K": [8.6, 9.0, 9.7], "isotopically_pure_conductivity_W_per_m_K": 9.3, "conductivity_in_100_nm_grains_W_per_m_K": 5.7, "conductivity_by_axis_within_one_100_nm_grain_W_per_m_K": {"a": 6.0, "b": 5.2, "c": 6.0}, "frequency_below_which_heat_is_carried_in_100_nm_grains_cm-1": {"50%": 75, "90%": 120}, "percent_of_heat_by_the_lowest_three_branches_in_100_nm_grains": 47, "lattice_thermal_diffusivity_mm2_per_s": 6.8, "isochoric_heat_capacity_MJ_per_m3_K": 1.34, "heat_carriers": {"median_free_path_nm": 41, "median_speed_km_per_s": 2.2, "median_lifetime_ps": 18, "percent_of_heat_capacity_that_carries_half_the_heat": 3.7}, "frequency_below_which_heat_is_carried_cm-1": {"50%": 62, "90%": 113}, "percent_of_heat_by_frequency_cm-1": {"0 to 20": 10, "20 to 40": 19, "40 to 60": 19, "60 to 80": 21, "80 to 100": 16, "100 to 120": 9, "120 to 140": 4, "over 140": 2}, "percent_of_heat_by_branch": {"1": 31, "2": 15, "3": 16, "4": 4, "5": 4, "6": 4, "7 to 36": 26}, "modes_that_carry_the_most_heat": [{"branch": 1, "at": "q = (0, 1/5, 0)", "equivalent_wavevectors": 2, "frequency_cm-1": 12, "speed_km_per_s": 2.3, "lifetime_ps": 710, "percent_of_heat": 2.3}, {"branch": 1, "at": "q = (1/9, 0, −1/9)", "equivalent_wavevectors": 2, "frequency_cm-1": 14, "speed_km_per_s": 2.2, "lifetime_ps": 560, "percent_of_heat": 1.7}, {"branch": 2, "at": "q = (1/9, 0, −1/9)", "equivalent_wavevectors": 2, "frequency_cm-1": 14, "speed_km_per_s": 2.2, "lifetime_ps": 540, "percent_of_heat": 1.6}, {"branch": 1, "at": "q = (1/9, 1/5, 0)", "equivalent_wavevectors": 4, "frequency_cm-1": 17, "speed_km_per_s": 2.3, "lifetime_ps": 270, "percent_of_heat": 1.5}, {"branch": 1, "at": "q = (0, 1/5, 1/9)", "equivalent_wavevectors": 4, "frequency_cm-1": 17, "speed_km_per_s": 2.3, "lifetime_ps": 260, "percent_of_heat": 1.5}, {"branch": 3, "at": "q = (0, 0, 1/9)", "equivalent_wavevectors": 2, "frequency_cm-1": 22, "speed_km_per_s": 4.2, "lifetime_ps": 140, "percent_of_heat": 1.5}, {"branch": 3, "at": "q = (1/9, 0, 0)", "equivalent_wavevectors": 2, "frequency_cm-1": 22, "speed_km_per_s": 4.2, "lifetime_ps": 140, "percent_of_heat": 1.5}, {"branch": 1, "at": "q = (1/9, 1/5, 1/9)", "equivalent_wavevectors": 4, "frequency_cm-1": 22, "speed_km_per_s": 2.2, "lifetime_ps": 270, "percent_of_heat": 1.1}], "heat_capacity_weighted_anharmonic_linewidth_percent_of_frequency": 0.8, "cubic_forces_at_classical_thermal_displacements_percent_of_harmonic": 18, "four_phonon_percent_of_heat_carrying_phonons_scattering": 11, "tunnelling_percent_of_conductivity": null}, "structure": {"cell": {"a": 7.6, "b": 13.162, "c": 7.598, "beta": 109.48}, "sites": [["Sr", "4i", 0.2546, 0, 0.7468], ["Sr", "8j", 0.2464, 0.3361, 0.7473], ["Se", "2a", 0, 0, 0], ["Se", "4g", 0, 0.3324, 0], ["Se", "4h", 0, 0.1666, 0.5], ["S", "2d", 0, 0.5, 0.5]], "relaxed_in": "r²SCAN+rVV10", "starting_structure": "a calculated one from the Alexandria database"}, "ground_state": {"method": "r²SCAN+rVV10", "program": "dft", "energy_above_hull_meV_per_atom": 4, "magnetic_order": "none"}, "notes_on_the_results": {"notes": ["The direction of the lowest principal value lies along b.", "The conductivity would be 17% higher without four-phonon scattering, and 2% lower in the relaxation-time approximation.", "Our own correction for the longest sound waves, which phono3py's mesh samples poorly, gives 7% of the conductivity.", "The grains' walls are taken to scatter every phonon. The conductivity in grains includes 0.35 W/(m K) of tunnelling, which was calculated again with the walls' scattering added to the modes' widths. The values by axis within one grain include tunnelling.", "Tunnelling isn't calculated again for the mean values without four-phonon scattering and with one isotope of each element, but is held at 0.34 W/(m K).", "By the fitted force constants, the lowest optical mode at Γ is 92 cm⁻¹, with 72% of its kinetic energy on Sr (68% on Sr2) and 28% on Se (24% on Se2); and the lowest mode of the waves that double the cell, at the zone-boundary point q = (1, 0, 0) ≡ (0, 1, 0), is 55 cm⁻¹, with 53% of its kinetic energy on Sr (53% on Sr2) and 47% on Se (24% on Se2 and 24% on Se3). A mode can be low because its atoms are heavy, so these shares needn't show which atom is held most loosely.", "A separate calculation of its harmonic spectrum, by frozen waves, found no imaginary mode at its own wavevectors."]}, "run_times": {"this_property": ["Drawing of randomly displaced supercells: 1 s on 4 vCPUs (AMD EPYC).", "r²SCAN+rVV10 single point, 122 runs: from 6 s (36 atoms, 6 k-points) to 39 s (60 atoms, 12 k-points) on 16 vCPUs, summing to 33 min.", "r²SCAN DFPT permittivity and Born charges with their ground state (12 atoms, 3×3×3 k-mesh, further k-points of its own for the field's response): 39 s on 16 vCPUs (AMD EPYC).", "phono3py and FourPhonon, phonon Boltzmann transport with three-phonon scattering and randomly sampled four-phonon processes, after a fit of force constants to given forces (12 atoms, 810 three-phonon q-points): 6.8 min on 16 vCPUs (AMD EPYC).", "Together these used 11 vCPU-hours."]}}